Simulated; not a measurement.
{"material": "Ru(0001) on N-ended TaN(11−21) (ε-TaN structure)", "family": "metal films on conducting carbides and nitrides", "design": {"metal": "Ru(0001)", "substrate": "epsilon-TaN(11-21):N"}, "interface": "Ru(0001) on N-ended TaN(11−21) (ε-TaN structure)", "metal_structure": "hcp", "model": "A clean film on a clean face, at 0 K. It is strained to a common cell with at least six of its atoms to a layer, and never to a smaller one or a multiple of that, even where the two lattices match, so it usually meets the face at many different sites. The work of adhesion is the work to part them, or twice the metal's surface energy if that is less. The contact angle follows from it by the Young–Dupré equation.", "method": "r²SCAN+rVV10 with PAW at 450 eV, in the DFT code. The learned potential PET-MAD searched for the face's reconstruction and the film's placing, and DFT relaxed the lowest that it found, with the ceramic's lower half held and the film's outer layers rigid. There is no dipole correction. Each material's crystal and surface energy, and an insulator's band edges, were calculated once beforehand, and aren't among this design's timed runs.", "check_against_measurements": {"summary": "The work of adhesion was compared with published wetting, mostly read at second hand (Samsonov 1980, Xiao 1996, Nicholas 1998, Frage 2002, and others). Nearly all is of liquid drops, whose works were divided by 0.78, the median ratio of the liquids' measured tensions to the calculated surface energies. Only six pairs on these crystals were scored, too few for a verdict. Changes between Ag, Cu, Co and Ni on TiN were 0.89 J/m² off, against 1.68 for predicting none. The one change of substrate was 2.7 J/m² off, against a single doubtful angle for Co on ZrN, so the least change is supported only for a change of metal. On TiN and TiC, Ag, Cu, Co and Sn came out 0.5 to 1.2 J/m² too high. Pairs that reacted in the laboratory or were disputed were left out, though some are allowed here, such as Co on TiC. The angle was not scored, and the height is unchecked. Those six are all on the rock salt structure. Two that were found later, Cu on Mo₂C and Ag on Ti₂SnC, were missed by 0.1 and 0.2 J/m². The second was calculated to wet fully, so its value is just twice silver's surface energy. The other structures are unchecked, as are films of Sb, Bi and compounds.", "properties": {"work of adhesion": {"bar": "missed, with an error in a change of 1.30 J/m² where at most 0.45 was allowed, on 4 independent changes where 8 were needed", "least_change_taken_as_resolved": "1.5 J/m²"}}}, "known_limit": "The work to part is the strained film's, while the metal's surface energy is the unstrained one. The contact angle, the cap on the work of adhesion and any interface energy therefore mix the two, and may be biased where the strain changes the film's area by over 5%, as it does in this cell. The size of that bias wasn't calculated.", "warnings": ["This face's ending names its highest atoms, or an ionic crystal's highest cation, which needn't make up its whole outer plane."], "work_of_adhesion_J_per_m2": 3.43, "work_to_part_J_per_m2": 3.43, "work_to_part_before_sides_relax_J_per_m2": 4.54, "work_to_part_by_PET_MAD_J_per_m2": 2.65, "given_back_as_sides_relax_J_per_m2": {"film": 0.59, "ceramic": 0.53}, "contact_angle_degrees": 87, "metal_surface_energy_J_per_m2": 3.24, "ceramic_surface_energy_mean_of_both_faces_J_per_m2": 3.29, "first_layer_above_highest_ceramic_atom_angstrom": 1.29, "first_layer_to_nearest_ceramic_atom": {"Ru–Ta": {"least_angstrom": 2.45, "mean_angstrom": 2.84, "film_atoms": 12, "film_atoms_near_the_least": 5, "near_means_within_angstrom": 0.35}, "Ru–N": {"least_angstrom": 2.02, "mean_angstrom": 2.53, "film_atoms": 12, "film_atoms_near_the_least": 7, "near_means_within_angstrom": 0.35}}, "in_the_top_angstrom_of_a_cell_of_the_bare_face": "2 N and 1 Ta", "area_angstrom2": 70.0, "film_principal_strains": [-0.0369, -0.0375], "angle_as_laid_between_film_shortest_in_plane_bond_and_face_shortest_repeat_degrees": 10.9, "k_mesh": [3, 3, 1], "crystals": ["TaN is indexed in P-62m, with a = 5.189 Å, c = 2.904 Å, as DFT relaxed it. It started from the Crystallography Open Database's entry 2106407, which PET-MAD relaxed first."], "structure_relaxed_by_PET_MAD": {"cell_angstrom": [[-5.101, 5.886, 0.0], [-6.792, -5.886, 0.0], [0.0, 0.0, 27.805]], "elements": ["Ta", "Ta", "N", "N", "N", "N", "N", "N", "Ta", "Ta", "Ta", "Ta", "Ta", "Ta", "N", "N", "N", "N", "N", "N", "Ta", "Ta", "Ta", "Ta", "Ta", "Ta", "N", "N", "N", "N", "N", "N", "Ta", "Ta", "Ta", "Ta", "Ta", "Ta", "N", "N", "N", "N", "N", "N", "Ta", "Ta", "Ta", "Ta", "Ta", "Ta", "N", "N", "N", "N", "N", "N", "Ta", "Ta", "Ta", "Ta", "Ru", "Ru", "Ru", "Ru", "Ru", "Ru", "Ru", "Ru", "Ru", "Ru", "Ru", "Ru", "Ru", "Ru", "Ru", "Ru", "Ru", "Ru", "Ru", "Ru", "Ru", "Ru", "Ru", "Ru", "Ru", "Ru", "Ru", "Ru", "Ru", "Ru", "Ru", "Ru", "Ru", "Ru", "Ru", "Ru", "Ru", "Ru", "Ru", "Ru", "Ru", "Ru", "Ru", "Ru", "Ru", "Ru", "Ru", "Ru"], "positions_angstrom": [[-6.975, 1.4, 13.598], [-7.742, -4.527, 13.702], [-4.628, -1.634, 13.633], [-3.902, 4.31, 13.711], [-8.22, -2.603, 13.93], [-7.079, 3.205, 14.492], [-2.256, -0.107, 13.173], [-8.223, -0.086, 13.173], [-5.882, 4.228, 13.129], [-6.649, -1.563, 13.134], [-10.172, 0.363, 13.184], [-4.24, 0.357, 13.25], [-3.737, -2.618, 12.142], [-2.835, 3.266, 12.241], [-5.977, 0.089, 11.849], [-6.813, -5.83, 11.841], [-7.047, 3.896, 11.331], [-7.848, -2.001, 11.332], [-9.668, 1.579, 11.408], [-3.696, 1.593, 11.456], [-5.761, 2.12, 11.145], [-6.622, -3.777, 11.143], [-8.052, 0.132, 11.103], [-2.102, 0.149, 11.124], [-5.094, -0.982, 10.259], [-4.246, 4.903, 10.257], [-7.408, 1.687, 9.768], [-1.462, 1.687, 9.768], [-3.323, -0.333, 9.424], [-9.269, -0.333, 9.424], [-5.99, -2.645, 9.424], [-5.144, 3.241, 9.424], [-9.493, 1.805, 9.216], [-3.546, 1.805, 9.216], [-7.229, 3.767, 9.216], [-8.074, -2.119, 9.216], [-6.525, 0.669, 8.24], [-7.37, -5.217, 8.24], [-3.699, -2.589, 7.776], [-9.646, -2.589, 7.776], [-5.583, -4.575, 7.514], [-4.737, 1.311, 7.514], [-1.468, -1.012, 7.514], [-7.414, -1.012, 7.514], [-5.8, -2.434, 7.27], [-4.955, 3.452, 7.27], [-3.557, -0.493, 7.268], [-9.503, -0.493, 7.268], [-7.876, 2.227, 6.273], [-8.721, -3.659, 6.273], [-5.188, -0.877, 5.946], [-4.342, 5.009, 5.946], [-6.117, 2.947, 5.5], [-6.962, -2.939, 5.5], [-8.841, 0.586, 5.503], [-2.894, 0.586, 5.503], [-5.856, -4.749, 5.502], [-5.01, 1.137, 5.502], [-1.259, -0.765, 5.502], [-7.205, -0.765, 5.502], [-12.359, -3.25, 15.789], [-14.994, -3.749, 15.87], [-9.0, -0.31, 15.88], [-11.516, -0.743, 15.461], [-14.084, -1.248, 15.895], [-16.65, -1.735, 15.709], [-10.709, 1.673, 15.754], [-13.275, 1.137, 16.109], [-15.771, 0.742, 15.943], [-13.212, -5.72, 15.824], [-12.487, 3.582, 15.815], [-9.857, -2.913, 15.081], [-11.225, -2.252, 17.929], [-13.804, -2.745, 17.964], [-14.663, -5.211, 17.965], [-10.426, 0.187, 17.907], [-12.943, -0.338, 18.058], [-15.528, -0.801, 17.974], [-16.38, -3.227, 17.972], [-12.097, 2.174, 18.033], [-14.69, 1.685, 18.089], [-12.118, -4.706, 17.98], [-18.056, -1.293, 17.97], [-8.73, -1.776, 18.01], [-12.396, -3.242, 20.177], [-14.944, -3.733, 20.177], [-9.0, -0.299, 20.177], [-11.548, -0.79, 20.177], [-14.096, -1.28, 20.177], [-16.644, -1.771, 20.177], [-10.7, 1.663, 20.177], [-13.248, 1.172, 20.177], [-15.797, 0.682, 20.177], [-13.244, -5.695, 20.177], [-12.401, 3.625, 20.177], [-9.848, -2.752, 20.177], [-11.264, -2.261, 22.304], [-13.812, -2.752, 22.304], [-14.66, -5.204, 22.304], [-10.416, 0.191, 22.304], [-12.964, -0.299, 22.304], [-15.512, -0.79, 22.304], [-16.36, -3.242, 22.304], [-12.116, 2.153, 22.304], [-14.665, 1.663, 22.304], [-12.112, -4.714, 22.304], [-18.061, -1.28, 22.304], [-8.716, -1.771, 22.304]]}, "structure_relaxed_by_DFT": {"cell_angstrom": [[-5.101, 5.886, 0.0], [-6.792, -5.886, 0.0], [0.0, 0.0, 27.805]], "elements": ["Ta", "Ta", "N", "N", "N", "N", "N", "N", "Ta", "Ta", "Ta", "Ta", "Ta", "Ta", "N", "N", "N", "N", "N", "N", "Ta", "Ta", "Ta", "Ta", "Ta", "Ta", "N", "N", "N", "N", "N", "N", "Ta", "Ta", "Ta", "Ta", "Ta", "Ta", "N", "N", "N", "N", "N", "N", "Ta", "Ta", "Ta", "Ta", "Ta", "Ta", "N", "N", "N", "N", "N", "N", "Ta", "Ta", "Ta", "Ta", "Ru", "Ru", "Ru", "Ru", "Ru", "Ru", "Ru", "Ru", "Ru", "Ru", "Ru", "Ru", "Ru", "Ru", "Ru", "Ru", "Ru", "Ru", "Ru", "Ru", "Ru", "Ru", "Ru", "Ru", "Ru", "Ru", "Ru", "Ru", "Ru", "Ru", "Ru", "Ru", "Ru", "Ru", "Ru", "Ru", "Ru", "Ru", "Ru", "Ru", "Ru", "Ru", "Ru", "Ru", "Ru", "Ru", "Ru", "Ru"], "positions_angstrom": [[-7.017, 1.388, 13.608], [-7.752, -4.541, 13.683], [-4.625, -1.644, 13.607], [-3.889, 4.339, 13.684], [-8.172, -2.598, 13.947], [-7.076, 3.229, 14.463], [-2.258, -0.136, 13.166], [-8.237, -0.114, 13.169], [-5.87, 4.21, 13.125], [-6.645, -1.587, 13.099], [-10.17, 0.391, 13.191], [-4.256, 0.314, 13.277], [-3.716, -2.628, 12.125], [-2.84, 3.273, 12.229], [-5.975, 0.086, 11.843], [-6.814, -5.805, 11.838], [-7.046, 3.908, 11.304], [-7.862, -1.998, 11.322], [-9.667, 1.58, 11.377], [-3.706, 1.6, 11.432], [-5.775, 2.113, 11.14], [-6.629, -3.779, 11.123], [-8.052, 0.132, 11.1], [-2.112, 0.154, 11.123], [-5.104, -0.972, 10.243], [-4.256, 4.909, 10.247], [-7.408, 1.687, 9.768], [-1.462, 1.687, 9.768], [-3.323, -0.333, 9.424], [-9.269, -0.333, 9.424], [-5.99, -2.645, 9.424], [-5.144, 3.241, 9.424], [-9.493, 1.805, 9.216], [-3.546, 1.805, 9.216], [-7.229, 3.767, 9.216], [-8.074, -2.119, 9.216], [-6.525, 0.669, 8.24], [-7.37, -5.217, 8.24], [-3.699, -2.589, 7.776], [-9.646, -2.589, 7.776], [-5.583, -4.575, 7.514], [-4.737, 1.311, 7.514], [-1.468, -1.012, 7.514], [-7.414, -1.012, 7.514], [-5.8, -2.434, 7.27], [-4.955, 3.452, 7.27], [-3.557, -0.493, 7.268], [-9.503, -0.493, 7.268], [-7.876, 2.227, 6.273], [-8.721, -3.659, 6.273], [-5.188, -0.877, 5.946], [-4.342, 5.009, 5.946], [-6.117, 2.947, 5.5], [-6.962, -2.939, 5.5], [-8.841, 0.586, 5.503], [-2.894, 0.586, 5.503], [-5.856, -4.749, 5.502], [-5.01, 1.137, 5.502], [-1.259, -0.765, 5.502], [-7.205, -0.765, 5.502], [-12.328, -3.251, 15.761], [-14.949, -3.733, 15.871], [-8.974, -0.313, 15.871], [-11.504, -0.721, 15.455], [-14.05, -1.257, 15.913], [-16.624, -1.755, 15.73], [-10.665, 1.669, 15.776], [-13.238, 1.14, 16.09], [-15.736, 0.729, 15.898], [-13.17, -5.724, 15.831], [-12.418, 3.585, 15.776], [-9.816, -2.883, 15.105], [-11.205, -2.276, 17.973], [-13.772, -2.762, 17.998], [-14.632, -5.226, 17.968], [-10.385, 0.17, 17.936], [-12.912, -0.341, 18.049], [-15.497, -0.8, 17.979], [-16.344, -3.254, 17.989], [-12.066, 2.15, 18.042], [-14.644, 1.675, 18.094], [-12.078, -4.709, 17.976], [-18.031, -1.297, 17.993], [-8.701, -1.795, 18.002], [-12.364, -3.256, 20.154], [-14.912, -3.746, 20.154], [-8.968, -0.313, 20.154], [-11.516, -0.803, 20.154], [-14.064, -1.294, 20.154], [-16.612, -1.784, 20.154], [-10.668, 1.649, 20.154], [-13.216, 1.159, 20.154], [-15.764, 0.668, 20.154], [-13.212, -5.708, 20.154], [-12.368, 3.611, 20.154], [-9.816, -2.765, 20.154], [-11.232, -2.275, 22.282], [-13.78, -2.765, 22.282], [-14.628, -5.218, 22.282], [-10.384, 0.178, 22.282], [-12.932, -0.313, 22.282], [-15.48, -0.803, 22.282], [-16.328, -3.256, 22.282], [-12.084, 2.14, 22.282], [-14.632, 1.649, 22.282], [-12.08, -4.727, 22.282], [-18.029, -1.294, 22.282], [-8.684, -1.784, 22.282]]}, "run_times": ["search of a film's placings with PET-MAD (108 atoms): 101 s on 16 vCPUs (AMD EPYC).", "r²SCAN+rVV10 relaxation of a slab, 5 runs (48 to 108 atoms): 31 to 375 s each on 16 vCPUs (AMD EPYC)."]}